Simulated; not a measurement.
{"formula": "BaLaAgTe3", "space_group": "P2_1/m", "property": "relaxed structure and formation energy", "method": {"name": "r²SCAN+rVV10", "program": "dft", "known_error": "On compounds with a large volume per atom in our tests, it missed measured formation enthalpies by 0.06 eV per atom and volumes by 1.7% on average. Its competing phases and elements may have used one too. Put on one zero, their energies agreed within 0.13 meV per atom in nine of ten, but about one magnetic run in fifty ended in another state."}, "notes": ["A learned potential took the relaxation's first steps, and DFT finished it. No distortion of lower symmetry was looked for, except any that an order of spins or orbitals brings, so the crystal may be unstable against one.", "The values with spin–orbit coupling rest on a further run, with no atom moved. All the others leave it out.", "The hull is built from a list of measured and predicted phases of these elements, in the same method. Most of those were relaxed by a learned potential and then loosely by DFT, which in a few left the potential's cell as it was.", "In our tests the cohesive energies of 22 transition metals missed by 0.4 eV per atom on average, and a compound carries its elements' errors in proportion.", "A label such as Te1 counts that element's sites, in the structure's order.", "r²SCAN+rVV10 puts Cu's and Ag's filled d levels too high, so such a compound's gap is typically 0.6 to 1.1 eV too narrow, and can close.", "With spin–orbit coupling a gap in r²SCAN+rVV10 is usually too narrow, so it needn't be nearer the real one than the gap without."], "values": {"formation_energy_eV_per_atom": -1.537, "energy_above_hull_meV_per_atom": 24, "cohesive_energy_eV_per_atom": 4.39, "band_gap_eV": 1.02, "gap_is_direct": false, "least_direct_gap_eV": 1.06, "density_g_per_cm3": 5.96, "volume_Å3_per_atom": 35.61, "magnetic_order": "none", "formation_energy_with_spin_orbit_eV_per_atom": -1.531, "band_gap_with_spin_orbit_eV": 0.9, "least_direct_gap_with_spin_orbit_eV": 0.95, "dimensions_of_bonding": 3, "is_polar": false, "nearest_neighbours_Å": {"Ag–Te": 2.86, "La–Te": 3.17, "Ba–Te": 3.51}, "neighbours": {"Ag": "4 Te (1 at 2.86, 2 at 2.89 and 1 at 2.90 Å) and 2 Ag at 3.01 Å [AgTe₄ tetrahedron, angles 98 to 117°]", "Ba": "7 Te at 3.51 to 3.66 Å", "La": "6 Te at 3.17 to 3.26 Å [LaTe₆ octahedron, angles 87 to 95°]", "Te1": "1 Ag at 2.86 Å, 2 La at 3.21 Å and 3 Ba (2 at 3.53 and 1 at 3.66 Å)", "Te2": "3 La (2 at 3.22 and 1 at 3.26 Å) and 2 Ba at 3.51 Å", "Te3": "3 Ag (2 at 2.89 and 1 at 2.90 Å), 1 La at 3.17 Å and 2 Ba at 3.52 Å"}, "shortest_distances_of_other_pairs_Å": {"Ag–La": 3.79, "Ag–Ba": 3.81}, "lowest_mixture_of_other_formulas": [{"formula": "La6Te11", "space_group": "C222", "share_of_atoms": 0.472, "formation_energy_eV_per_atom": -1.717, "structure_is_from": "our own calculations"}, {"formula": "BaTe", "space_group": "Fm-3m", "share_of_atoms": 0.278, "formation_energy_eV_per_atom": -2.114, "structure_is_from": "the Materials Project"}, {"formula": "BaAg2Te2", "space_group": "Pnma", "share_of_atoms": 0.139, "formation_energy_eV_per_atom": -0.917, "structure_is_from": "the Materials Project"}, {"formula": "Ag", "share_of_atoms": 0.111}], "energy_above_that_mixture_meV_per_atom": -11}, "structure": {"cell": {"a": 9.492, "b": 4.59, "c": 10.099, "beta": 103.83}, "sites": [["Ag", "2e", 0.0801, 0.25, 0.0812], ["Ba", "2e", 0.1893, 0.25, 0.7418], ["La", "2e", 0.6763, 0.25, 0.6649], ["Te", "2e", 0.0978, 0.25, 0.3683], ["Te", "2e", 0.5616, 0.25, 0.3337], ["Te", "2e", 0.766, 0.25, 0.9876]], "relaxed_in": "r²SCAN+rVV10", "before_relaxation": {"source": "a calculated one from the Alexandria database", "space_group": "P2_1/m", "cell": {"a": 9.574, "b": 4.627, "c": 10.216, "beta": 103.79}, "sites": [["Ag", "2e", 0.0821, 0.25, 0.0837], ["Ba", "2e", 0.1888, 0.25, 0.7422], ["La", "2e", 0.6759, 0.25, 0.6651], ["Te", "2e", 0.0997, 0.25, 0.3688], ["Te", "2e", 0.5612, 0.25, 0.3361], ["Te", "2e", 0.7665, 0.25, 0.9864]]}}, "notes_on_the_results": {"notes": ["Through its 4 Te, Ag shares edges with 2 Ag, 3 Ba and 2 La, and corners with 2 Ag (Ag–Te–Ag 105°), 3 Ba and 1 La. Through its 7 Te, Ba shares faces with 2 Ba, edges with 3 Ag, 2 Ba and 4 La, and corners with 3 Ag and 6 La. Through its 6 Te, La shares edges with 2 Ag, 4 Ba and 4 La, and corners with 1 Ag and 6 Ba.", "The formation energy is relative to fcc Ag, bcc Ba, double hcp La and trigonal Te.", "The crystal lies 24 meV per atom above another structure of this formula, one built by analogy with a form of BaYAgTe₃, in space group Cmcm. That structure has a formation energy of −1.561 eV per atom and 34.2 Å³ per atom, and is listed with 12 atoms in its primitive cell. On its own mesh of k-points, that structure's gap is 1.3 eV in r²SCAN+rVV10.", "No moments survive from a start with parallel spins.", "The band gap is indirect, from Γ to the zone-boundary point k = (0, 0, 0.5). The least direct gap lies at Γ. Here k is in the reciprocal axes of the conventional cell."]}, "run_times": {"relaxation_and_ground_state": ["The learned potential PET-MAD, first guess at the structure, which DFT may not use (12 atoms): 14 s on 4 vCPUs (AMD EPYC).", "r²SCAN+rVV10 single point, 2 runs (12 atoms): 9 s (16 k-points) and 25 s (24 k-points, spin-polarised) on 4 vCPUs (AMD EPYC).", "r²SCAN+rVV10 relaxation, 2 runs (12 atoms): 12 s (90 k-points, 2 steps) and 14 s (24 k-points, 7 steps) on 16 vCPUs (AMD EPYC).", "r²SCAN+rVV10 single point with band energies (12 atoms, 30 k-points, bands at 78 k-points): 15 s on 16 vCPUs (AMD EPYC).", "r²SCAN+rVV10 single point with band energies (12 atoms, 30 k-points, bands at 12 k-points): 22 s on 4 vCPUs (AMD EPYC).", "r²SCAN+rVV10+SOC single point with band energies, 2 runs (12 atoms, 16 k-points): 17 s (bands at 11 k-points) and 19 s (with a search for the band edges over many further k-points) on 16 vCPUs (AMD EPYC).", "Together these used 25 vCPU-minutes."]}}